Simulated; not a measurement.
{"material": "amorphous Ti₀.₆Ga₀.₄O₁.₃₁N₀.₃₃ on 4H-SiC", "family": "amorphous insulators on GaN and silicon carbide", "design": {"channel": "4H-SiC", "host": "Ti", "guest": "Ga", "share": 0.4, "nitrogen": 0.2}, "what": "one cell of amorphous Ti₀.₆Ga₀.₄O₁.₃₁N₀.₃₃", "formula": "Ga17Ti26N15O55", "method": "Quenched from the melt with the learned potential PET-MAD, which also gave the vibrations, and relaxed with its cell in r²SCAN (our DFT code). The gap with vibrations is from one snapshot, so its difference from the gap at rest is noisy. A gap is at Γ. It passes over one filled level for every 20 anions, and up to as many empty ones that are spread over fewer than ten atoms. The optical permittivity is from r²SCAN in VASP.", "check_against_measurements": {"summary": "Barriers for holes were compared with 18 photoemission values from three groups, mostly of simple oxides on GaN. A change of insulator within one group's values was 0.63 eV off, against 1.03 eV for predicting no change, but among the metal oxides alone it was hardly better than predicting no change. Barriers for electrons failed the same check (1.6 eV off, no better than no change), and oxynitrides, the interface's own dipole and the other properties are unchecked.", "properties": {"barrier for holes": {"bar": "missed, with an error in a change of 0.63 eV, where 0.5 was allowed and predicting no change gives 1.03", "least_change_taken_as_resolved": "0.65 eV"}}, "failed": {"barrier for electrons": "an error in a change of 1.63 eV, against a bar of 0.50 and 1.60 for predicting no change"}}, "known_limit": "Against 12 measured cases on GaN and SiC, ten of this method's conduction edges were within about 0.8 eV, as often high as low. MgO's was about 3 eV too low, and that of an oxide of Al and Ti 1.5 eV too high. So a change in the barrier for electrons between insulators was no better than predicting none.", "caveats": ["By our own rule, a cell is partly crystallised if its cations' strongest Bragg peak is over half a perfect crystal's. Glassy ones have 0.15 to 0.4 of it, and some lie between.", "The hybrid's gaps of these glasses can miss those of real films by about 2 eV either way. Silica's is 9.9 eV against a measured 8.9 (Afanas'ev and Stesmans, 2000), and MgO's barriers on GaN are 2.3 eV for holes and 0.1 for electrons, against a measured 1.2 and 2.8 (Supardan and colleagues, 2019)."], "quench_ps": 14.7, "partly_crystallised": false, "density_g_cm3": 4.107, "optical_permittivity_zz": 4.835, "gap_ev": {"r2scan": 2.913, "hse06": 3.964, "dielectric_dependent_pbe0": 4.347, "dielectric_dependent_pbe0_with_vibrations": 4.005}, "cations": {"Ga": {"anions_around": 4.235, "median_bond_angstrom": 1.893}, "Ti": {"anions_around": 5.231, "median_bond_angstrom": 1.951}}, "largest_force_left_ev_angstrom": 0.039, "structure_from_learned_potential": {"lattice_angstrom": [[11.281, 0.0, 0.0], [0.0, 11.281, 0.0], [0.0, 0.0, 11.281]], "sites_fractional": [["Ti", 0.8327, 0.5269, 0.2374], ["Ga", 0.4647, 0.8286, 0.2965], ["Ga", 0.1873, 0.0412, 0.9474], ["Ga", 0.26, 0.5178, 0.9582], ["Ti", 0.3261, 0.0495, 0.6795], ["O", 0.1814, 0.3234, 0.2394], ["O", 0.2806, 0.9683, 0.0652], ["N", 0.7585, 0.1847, 0.746], ["Ti", 0.1404, 0.5436, 0.738], ["O", 0.9571, 0.4624, 0.3168], ["O", 0.1366, 0.8958, 0.4908], ["O", 0.8158, 0.0027, 0.8725], ["Ga", 0.5763, 0.5512, 0.251], ["O", 0.8501, 0.0284, 0.108], ["O", 0.6522, 0.4745, 0.7724], ["O", 0.5956, 0.9254, 0.7532], ["O", 0.9468, 0.8438, 0.3348], ["O", 0.5966, 0.3206, 0.6073], ["O", 0.9764, 0.1826, 0.6653], ["Ga", 0.2472, 0.3586, 0.3889], ["O", 0.7914, 0.375, 0.1825], ["Ti", 0.4548, 0.5413, 0.7716], ["Ga", 0.2019, 0.9272, 0.2075], ["Ga", 0.4439, 0.6875, 0.0581], ["O", 0.3188, 0.0618, 0.8451], ["O", 0.5405, 0.1711, 0.8178], ["Ti", 0.6367, 0.3036, 0.7748], ["N", 0.5197, 0.9483, 0.1852], ["O", 0.7062, 0.072, 0.5381], ["Ga", 0.5851, 0.4486, 0.018], ["O", 0.5842, 0.444, 0.3778], ["Ti", 0.6904, 0.9576, 0.1397], ["Ti", 0.2789, 0.6491, 0.251], ["O", 0.9194, 0.6153, 0.734], ["O", 0.5157, 0.4112, 0.1639], ["N", 0.9353, 0.2717, 0.906], ["N", 0.9453, 0.0571, 0.4566], ["Ti", 0.9354, 0.939, 0.991], ["O", 0.3533, 0.2237, 0.6851], ["Ti", 0.5054, 0.2987, 0.2956], ["O", 0.4924, 0.7115, 0.7218], ["Ti", 0.1775, 0.801, 0.6171], ["N", 0.0371, 0.0117, 0.8878], ["Ti", 0.8445, 0.374, 0.0016], ["Ti", 0.3679, 0.2423, 0.866], ["N", 0.6989, 0.6054, 0.5774], ["O", 0.4999, 0.573, 0.9507], ["O", 0.4401, 0.9975, 0.5769], ["N", 0.2829, 0.5226, 0.3689], ["Ti", 0.4533, 0.99, 0.0452], ["Ti", 0.2872, 0.245, 0.1116], ["O", 0.7072, 0.702, 0.8588], ["O", 0.3963, 0.2952, 0.4352], ["O", 0.1499, 0.1777, 0.0452], ["O", 0.1711, 0.635, 0.5911], ["O", 0.1851, 0.0838, 0.6149], ["Ti", 0.6611, 0.053, 0.8272], ["Ti", 0.9168, 0.1365, 0.8145], ["O", 0.9985, 0.8449, 0.6502], ["O", 0.6142, 0.0241, 0.9918], ["O", 0.8963, 0.6429, 0.142], ["O", 0.2982, 0.8779, 0.6958], ["O", 0.7486, 0.9785, 0.2947], ["N", 0.2859, 0.3574, 0.9932], ["O", 0.7964, 0.8359, 0.5119], ["Ti", 0.1002, 0.3162, 0.9403], ["O", 0.2866, 0.6282, 0.0735], ["O", 0.1763, 0.2446, 0.8168], ["Ga", 0.3161, 0.5836, 0.5175], ["Ti", 0.8323, 0.1653, 0.5606], ["Ti", 0.1113, 0.0762, 0.453], ["N", 0.2984, 0.5553, 0.7984], ["O", 0.1455, 0.2516, 0.4707], ["N", 0.5629, 0.8254, 0.4455], ["O", 0.8415, 0.5217, 0.9468], ["O", 0.1145, 0.6627, 0.243], ["O", 0.3896, 0.211, 0.235], ["Ga", 0.5991, 0.4779, 0.5401], ["Ti", 0.7032, 0.7152, 0.4622], ["Ga", 0.7567, 0.5915, 0.7351], ["Ti", 0.0194, 0.3338, 0.2352], ["O", 0.8151, 0.2845, 0.4594], ["N", 0.4741, 0.6739, 0.2221], ["O", 0.1261, 0.7234, 0.7899], ["Ti", 0.999, 0.7576, 0.2086], ["N", 0.2972, 0.8138, 0.281], ["N", 0.0404, 0.8975, 0.1312], ["O", 0.4051, 0.165, 0.0146], ["O", 0.1376, 0.4122, 0.6527], ["O", 0.7335, 0.6202, 0.3279], ["O", 0.7265, 0.8105, 0.0861], ["Ga", 0.6796, 0.9518, 0.4402], ["Ga", 0.4311, 0.3251, 0.5904], ["Ga", 0.5698, 0.7917, 0.8419], ["Ti", 0.7828, 0.6725, 0.0089], ["N", 0.119, 0.0474, 0.2918], ["O", 0.6849, 0.3343, 0.9577], ["O", 0.9273, 0.1951, 0.2541], ["O", 0.4717, 0.8241, 0.9697], ["N", 0.4359, 0.4965, 0.6023], ["O", 0.4669, 0.3727, 0.8312], ["Ga", 0.955, 0.8911, 0.4971], ["Ga", 0.1336, 0.2485, 0.6476], ["O", 0.0037, 0.3843, 0.0875], ["O", 0.63, 0.2021, 0.2865], ["Ga", 0.7797, 0.2536, 0.3036], ["Ti", 0.952, 0.0146, 0.2593], ["Ti", 0.4525, 0.835, 0.5999], ["Ti", 0.9754, 0.7558, 0.7852], ["O", 0.3446, 0.7494, 0.5226], ["O", 0.6842, 0.564, 0.1072], ["O", 0.102, 0.4805, 0.8963], ["O", 0.9148, 0.7768, 0.9412]]}, "structure_after_r2scan": {"lattice_angstrom": [[11.406, 0.201, 0.089], [0.201, 11.139, 0.104], [0.089, 0.104, 11.206]], "sites_fractional": [["Ti", 0.8367, 0.5219, 0.2467], ["Ga", 0.4567, 0.8244, 0.2982], ["Ga", 0.1928, 0.0365, 0.9458], ["Ga", 0.2506, 0.5133, 0.9554], ["Ti", 0.3244, 0.0679, 0.6803], ["O", 0.1876, 0.3315, 0.2267], ["O", 0.2861, 0.9673, 0.0684], ["N", 0.7676, 0.1719, 0.7393], ["Ti", 0.1233, 0.548, 0.7322], ["O", 0.9585, 0.4519, 0.3233], ["O", 0.1376, 0.9139, 0.4966], ["O", 0.8329, 0.0062, 0.877], ["Ga", 0.5783, 0.5488, 0.2423], ["O", 0.8496, 0.0222, 0.1129], ["O", 0.757, 0.428, 0.7538], ["O", 0.6226, 0.9209, 0.7618], ["O", 0.9556, 0.8301, 0.3444], ["O", 0.5938, 0.3263, 0.6156], ["O", 0.9695, 0.1777, 0.6442], ["Ga", 0.2442, 0.3608, 0.382], ["O", 0.7777, 0.3807, 0.1915], ["Ti", 0.4387, 0.5544, 0.7712], ["Ga", 0.1965, 0.9285, 0.2075], ["Ga", 0.441, 0.6908, 0.0531], ["O", 0.3204, 0.0781, 0.8478], ["O", 0.555, 0.1718, 0.8275], ["Ti", 0.6638, 0.3053, 0.7719], ["N", 0.5198, 0.9456, 0.1911], ["O", 0.6941, 0.0758, 0.5293], ["Ga", 0.5705, 0.4455, 0.004], ["O", 0.5771, 0.4434, 0.3766], ["Ti", 0.6907, 0.9526, 0.1426], ["Ti", 0.2801, 0.6463, 0.2473], ["O", 0.9433, 0.6178, 0.7325], ["O", 0.5121, 0.4129, 0.1581], ["N", 0.9238, 0.2578, 0.9221], ["N", 0.932, 0.0526, 0.4496], ["Ti", 0.9422, 0.935, 0.9954], ["O", 0.3576, 0.2416, 0.7054], ["Ti", 0.4999, 0.3008, 0.2957], ["O", 0.4861, 0.7246, 0.7244], ["Ti", 0.1772, 0.8124, 0.6186], ["N", 0.0483, 0.9974, 0.8857], ["Ti", 0.8373, 0.3687, 0.0131], ["Ti", 0.4083, 0.2408, 0.8716], ["N", 0.6936, 0.6027, 0.5859], ["O", 0.5057, 0.5888, 0.9377], ["O", 0.4484, 0.0086, 0.5945], ["N", 0.283, 0.5251, 0.3705], ["Ti", 0.4597, 0.9871, 0.0484], ["Ti", 0.2882, 0.243, 0.1053], ["O", 0.7175, 0.6867, 0.8513], ["O", 0.3889, 0.2949, 0.4425], ["O", 0.153, 0.1748, 0.041], ["O", 0.1648, 0.6424, 0.5903], ["O", 0.2006, 0.1175, 0.591], ["Ti", 0.6774, 0.0488, 0.8336], ["Ti", 0.9374, 0.1361, 0.811], ["O", 0.9948, 0.8505, 0.6484], ["O", 0.6208, 0.0219, 0.9981], ["O", 0.8924, 0.6435, 0.1513], ["O", 0.2886, 0.898, 0.6959], ["O", 0.7495, 0.964, 0.2989], ["N", 0.2919, 0.3491, 0.9768], ["O", 0.7874, 0.8302, 0.5151], ["Ti", 0.0865, 0.3069, 0.9393], ["O", 0.2912, 0.6227, 0.0673], ["O", 0.1114, 0.226, 0.8034], ["Ga", 0.3109, 0.5889, 0.5177], ["Ti", 0.8191, 0.1631, 0.5589], ["Ti", 0.0979, 0.0807, 0.4484], ["N", 0.2868, 0.5595, 0.7949], ["O", 0.1159, 0.2676, 0.4425], ["N", 0.5533, 0.825, 0.4494], ["O", 0.8554, 0.5182, 0.9569], ["O", 0.1185, 0.6458, 0.2266], ["O", 0.3858, 0.2179, 0.2367], ["Ga", 0.599, 0.4783, 0.537], ["Ti", 0.6968, 0.7132, 0.4659], ["Ga", 0.7827, 0.5841, 0.728], ["Ti", 0.026, 0.3176, 0.2492], ["O", 0.8015, 0.2911, 0.4622], ["N", 0.4696, 0.6723, 0.2179], ["O", 0.1307, 0.7356, 0.7929], ["Ti", 0.0028, 0.7491, 0.2117], ["N", 0.2894, 0.811, 0.2851], ["N", 0.0424, 0.8931, 0.1348], ["O", 0.4183, 0.1607, 0.0224], ["O", 0.1358, 0.4173, 0.6448], ["O", 0.7278, 0.6151, 0.3321], ["O", 0.7239, 0.8075, 0.0839], ["Ga", 0.666, 0.9522, 0.44], ["Ga", 0.4293, 0.3339, 0.594], ["Ga", 0.5806, 0.784, 0.8421], ["Ti", 0.7843, 0.6631, 0.0115], ["N", 0.1098, 0.0536, 0.2888], ["O", 0.6855, 0.334, 0.9618], ["O", 0.9152, 0.1919, 0.2562], ["O", 0.4772, 0.8291, 0.9661], ["N", 0.436, 0.5063, 0.6021], ["O", 0.4954, 0.392, 0.8408], ["Ga", 0.9404, 0.8893, 0.4987], ["Ga", 0.1098, 0.2587, 0.6293], ["O", 0.9966, 0.3682, 0.0993], ["O", 0.6243, 0.1993, 0.2888], ["Ga", 0.7693, 0.2549, 0.3081], ["Ti", 0.9411, 0.0122, 0.2617], ["Ti", 0.4436, 0.8414, 0.6035], ["Ti", 0.9816, 0.7667, 0.7904], ["O", 0.3345, 0.7578, 0.5306], ["O", 0.6781, 0.5678, 0.098], ["O", 0.0986, 0.4741, 0.893], ["O", 0.9181, 0.7751, 0.946]]}, "run_times": ["r²SCAN and HSE06 on the channel's crystal in our DFT code (8 atoms): 8 s on 16 vCPUs (Intel Xeon).", "melt, quench and vibrations of the glass with PET-MAD, 6 runs (113 atoms): 3,117 to 3,287 s each on 4 vCPUs (AMD EPYC).", "r²SCAN relaxation of the glass in our DFT code, 6 runs (113 atoms): 217 to 838 s each on 16 vCPUs (AMD EPYC, Intel Xeon).", "levels of the glass in our DFT code, once with HSE06 and twice with dielectric-dependent PBE0, 6 runs (113 atoms): 338 to 875 s each on 16 vCPUs (AMD EPYC, Intel Xeon).", "melt and quench of the insulator on the channel with PET-MAD, 10 runs (284 atoms): 947 to 1,923 s each on 16 vCPUs (AMD EPYC).", "r²SCAN relaxation of the stack in our DFT code, 10 runs (380 atoms): 244 to 618 s each on 16 vCPUs (Intel Xeon)."]}